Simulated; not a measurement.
{"property": "hyperfine couplings of a paramagnetic defect, as ESR and ENDOR would see them", "host": "hexagonal La₂O₃", "formula": "La2O3", "defect": "Ge on a site of La", "symbol": "Ge_La", "charge": 0, "spin_S": "1/2", "method": "Every coupling is calculated by DFT, and not measured, in the plane-wave PAW program VASP 6.6.1 (a patched build), with the tensors as in Szász, Hornos, Marsman and Gali (Phys. Rev. B 88, 075202). Each is under its method's name: the screened hybrid HSE06; DD-PBE0, an unscreened hybrid with a share of 1/ε∞ = 0.225 of exact exchange (with ε∞ from r²SCAN in our DFT code); the meta-GGA r²SCAN; or the GGA PBEsol. With less exact exchange a trapped carrier tends to spread further. The cell has 120 sites, on r²SCAN's lattice from our DFT code, with the Γ point alone, a cutoff of 400 eV and the PAW files Ge_d_GW, La_GW and O. The starting structure and the spin came from an earlier search over sites, shapes and spins, in r²SCAN and HSE06 in our DFT code. HSE06 relaxed it at that spin, aiming at forces under 0.05 eV/Å. Each method was then made self-consistent at that one structure and spin, from HSE06's orbitals. The contact term includes VASP's perturbative term for the core's polarisation at O, which VASP finds with a GGA's potential in every method. It leaves out the frozen core's polarisation at Ge and La. No quadrupole coupling is given for La, as the field gradient there depends too much on the PAW file or on spin–orbit coupling. The calculation is scalar-relativistic, with no spin–orbit coupling, and so has no g shift and no orbital term. It has no vibrations either. Nuclear spins, moments and abundances are from EasySpin's table, after Stone (IAEA INDC(NDS)-0658 and 0650).", "lab_check": "For nuclei other than transition-metal guests' own, the method passed its check against 73 measured couplings of 45 centres: HSE06's median error in a coupling's size was 7%, with 65 within 30%. DD-PBE0's was 7%, r²SCAN's 10% and PBEsol's 19%. HSE06's median error in 16 measured quadrupole couplings' sizes was 8%, and 58 of 71 centres had the point group of their source's model. Signs weren't checked, and many of the measured values were read from abstracts or from others' tables. Another 8 measured centres have no finished calculation.", "known_error": "In tests in HSE06 on a few centres, the largest coupling of the atom with the most spin changed by up to 7% in a cell twice as large (5 centres, in SiC, AlN, Si₃N₄ and HfO₂), by up to 3% with a higher cutoff and finer grids (9 centres), and by under 1% when relaxed further (10). In the first two of those tests, weaker couplings changed by up to 11% and 6%. All of those were at the Γ point. For five more centres in smaller cells of InGaZnO₄, In₂O₃ and ZnO, three of them at a mean-value point, the higher cutoff and finer grids changed none by over 4%. In narrower gaps the spin reaches further, and the errors are larger: for Se⁺ in Si, in PBEsol, 512 sites on a mesh changed the nearest Si's coupling by about 20%, and a weaker one by over a factor of two. Each PAW file was tested on a few small radicals or free ions, against all-electron X2C in PySCF in the same functional, with the coupling's operator by our own code. Each isotope below has VASP's error in a for the worst test with s-like spin, and for the worst with pure p or d spin, whose a comes from polarisation alone, where there was such a test. Those errors are percentages of the all-electron HSE06 value, and a positive one lies on the side away from zero. With p or d spin, much of r²SCAN's and PBEsol's difference from HSE06 in a is this error in the core's treatment, so b and the atoms' spins compare the functionals more fairly. The field gradients weren't tested in that way. Quadrupole couplings of B, Zn, Ga, Ge and In may be somewhat off. Searching 61 defects again, with three times the random moves, found a lower state at 7 of their 183 stable charges (4%).", "definitions": "Couplings are for H = S·A·I, with the state's whole spin S, and include the sign of the isotope's magnetic moment. The isotropic part a is the contact term. The axial part b is half of the dipolar principal value of largest size, so an axial tensor has a + 2b along its axis and a − b across it. At g = 2, 28.0 MHz splits a line by 1 mT. Vzz is the electric field gradient's principal value of largest size, and η is |Vxx − Vyy|/|Vzz|. In the methods other than HSE06, b and Vzz are from the principal values whose axes lie nearest to HSE06's. An atom's spin is the net spin, in electrons, of all the space that is nearer to it than to any other atom, so a vacancy's is shared among its neighbours. The parts by angular momentum are those within its PAW sphere, which misses much of a diffuse orbital and can take in some of a neighbour's. Places are in Å from the defect's middle. They and the axes are in the Cartesian frame of the primitive cell below. A small v is a vacancy.", "notes": ["In the search this charge was never the lowest, at any Fermi level in the gap, so it would be seen only out of equilibrium, as after light or irradiation."], "structure_in_HSE06": {"in_words": "One Ge lies 0.56 Å from a 7-fold site of La, with 4 O at 1.89 to 1.93 Å.", "atoms_as_element_x_y_z_spin": ["Ge 0.00 0.00 0.00 0.44", "O 0.00 0.00 -1.89 0.00", "O 0.00 -1.92 -0.09 0.14", "O -1.67 0.96 -0.08 0.14", "O 1.67 0.96 -0.08 0.14", "O 0.00 2.63 2.13 0.01", "O -2.29 -1.32 2.14 0.01", "O 2.29 -1.32 2.14 0.01", "La 1.98 1.13 -2.62 0.00", "La -1.98 1.13 -2.62 0.00", "La 0.00 -2.27 -2.63 0.00"]}, "spin_on_all_atoms_by_element": {"HSE06": {"Ge": 0.44, "La": 0.06, "O": 0.51}, "DD-PBE0": {"Ge": 0.43, "La": 0.06, "O": 0.51}, "r²SCAN": {"Ge": 0.43, "La": 0.07, "O": 0.51}, "PBEsol": {"Ge": 0.39, "La": 0.09, "O": 0.52}}, "isotopes": {"⁷³Ge": {"I": "9/2", "γ/2π_MHz/T": -1.49, "Q_barn": -0.19, "natural_abundance_percent": 7.73, "tests_on_radicals": {"with s-like spin": {"all_electron_a_in_HSE06_MHz": -209, "VASP's_error_percent": {"HSE06": -3, "r²SCAN": -4, "PBEsol": 0}}, "with pure p spin": {"all_electron_a_in_HSE06_MHz": -60.2, "VASP's_error_percent": {"HSE06": -12, "r²SCAN": -18, "PBEsol": 1}}, "VASP's_error_in_b_in_HSE06_percent": -1}}, "¹⁷O": {"I": "5/2", "γ/2π_MHz/T": -5.774, "Q_barn": -0.0256, "natural_abundance_percent": 0.038, "tests_on_radicals": {"with s-like spin": {"all_electron_a_in_HSE06_MHz": -275, "VASP's_error_percent": {"HSE06": 3, "r²SCAN": 15, "PBEsol": 6}}, "with pure p spin": {"all_electron_a_in_HSE06_MHz": -58.8, "VASP's_error_percent": {"HSE06": 5, "r²SCAN": 69, "PBEsol": 19}}, "VASP's_error_in_b_in_HSE06_percent": 2}}, "¹³⁹La": {"I": "7/2", "γ/2π_MHz/T": 6.061, "Q_barn": 0.2, "natural_abundance_percent": 99.91, "tests_on_radicals": {"with pure d spin": "none", "with s-like spin": {"all_electron_a_in_HSE06_MHz": 2920, "VASP's_error_percent": {"HSE06": -8, "r²SCAN": -11, "PBEsol": -17}}, "VASP's_error_in_b_in_HSE06_percent": -2}}}, "about_the_shells": "No symmetry was imposed on the runs. The approximate point group has those of the crystal's operations that keep the nearby atoms within 0.07 Å (0.2 Å in a flexible network, if its bonds match), and the main spins and their couplings within 15%, in HSE06 or on a mesh if one was run. Spins and tensors are averaged over it, since the supercell and its k-point often have less symmetry than the defect. Where they split like nuclei by more than that, the group found is too low. A shell is the nuclei of one element that lie about as far from the defect's middle and whose principal values match within about 5% of the largest, by symmetry or by chance. Its values are their mean, and its place, neighbours and axis are those of one of them. Only the defect's own atoms, those with the most spin and the most strongly coupled are given, and none that lies nearly as close to the defect's image in the next cell. The values are for one frozen structure, whose spin can be gathered on fewer atoms than ESR finds. A real centre that hops or tunnels between like distortions shows their average, and one on another of the host's sites may differ.", "approximate_point_group": "C3v", "shells": [{"nucleus": "⁷³Ge", "count": 1, "role": "the defect's own and the one with the most spin in HSE06", "place_Å": "0.00 0.00 0.00", "neighbours": "4 O at 1.89 to 1.93 Å", "spin_on_each_atom": {"HSE06": 0.436, "DD-PBE0": 0.431, "r²SCAN": 0.426, "PBEsol": 0.39}, "spin_in_its_sphere_in_HSE06": {"s": 0.196, "p": 0.084, "d": 0.009}, "isotropic_a_MHz": {"HSE06": -709, "DD-PBE0": -706, "r²SCAN": -688, "PBEsol": -660}, "axial_b_MHz": {"HSE06": -12.6, "DD-PBE0": -12.3, "r²SCAN": -12.2, "PBEsol": -9.65}, "principal_values_in_HSE06_MHz": [-734, -696, -696], "axis_of_b_in_HSE06": "0.00 0.00 1.00", "quadrupole_coupling_eQVzz/h_MHz": {"HSE06": 23.1, "DD-PBE0": 22.3, "r²SCAN": 22.4, "PBEsol": 15.0}, "η_in_HSE06": 0.0}, {"nucleus": "¹⁷O", "count": 3, "place_Å": "-1.67 0.96 -0.08", "from_the_nearest_atom_with_the_most_spin_Å": 1.93, "neighbours": "1 Ge at 1.93 Å and 3 La at 2.51 to 2.56 Å", "spin_on_each_atom": {"HSE06": 0.139, "DD-PBE0": 0.139, "r²SCAN": 0.137, "PBEsol": 0.136}, "spin_in_its_sphere_in_HSE06": {"s": 0.012, "p": 0.102}, "isotropic_a_MHz": {"HSE06": -101, "DD-PBE0": -100, "r²SCAN": -103, "PBEsol": -89.6}, "core's_part_of_a_in_HSE06_MHz": 15.8, "axial_b_MHz": {"HSE06": -20.2, "DD-PBE0": -20.2, "r²SCAN": -20.0, "PBEsol": -18.3}, "principal_values_in_HSE06_MHz": [-141, -81.0, -80.5], "axis_of_b_in_HSE06": "0.79 -0.46 0.41", "quadrupole_coupling_eQVzz/h_MHz": {"HSE06": -4.63, "DD-PBE0": -4.62, "r²SCAN": -4.57, "PBEsol": -4.47}, "η_in_HSE06": 0.07}, {"nucleus": "¹³⁹La", "count": 3, "place_Å": "0.00 -2.27 -2.63", "from_the_nearest_atom_with_the_most_spin_Å": 3.48, "neighbours": "7 O at 2.35 to 2.67 Å", "spin_on_each_atom": {"HSE06": 0.005, "DD-PBE0": 0.005, "r²SCAN": 0.006, "PBEsol": 0.008}, "spin_in_its_sphere_in_HSE06": {"d": 0.002, "f": 0.001}, "isotropic_a_MHz": {"HSE06": 15.6, "DD-PBE0": 16.1, "r²SCAN": 16.1, "PBEsol": 20.6}, "axial_b_MHz": {"HSE06": 0.67, "DD-PBE0": 0.69, "r²SCAN": 0.71, "PBEsol": 0.76}, "principal_values_in_HSE06_MHz": [17.0, 15.2, 14.7], "axis_of_b_in_HSE06": "0.00 0.08 1.00"}, {"nucleus": "¹³⁹La", "count": 6, "place_Å": "1.97 -3.33 0.56", "from_the_nearest_atom_with_the_most_spin_Å": 3.91, "neighbours": "7 O at 2.36 to 2.76 Å", "spin_on_each_atom": {"HSE06": 0.004, "DD-PBE0": 0.005, "r²SCAN": 0.005, "PBEsol": 0.007}, "spin_in_its_sphere_in_HSE06": {"d": 0.002, "f": 0.001}, "isotropic_a_MHz": {"HSE06": 8.21, "DD-PBE0": 8.42, "r²SCAN": 7.64, "PBEsol": 10.5}, "axial_b_MHz": {"HSE06": 1.22, "DD-PBE0": 1.25, "r²SCAN": 1.33, "PBEsol": 1.49}, "principal_values_in_HSE06_MHz": [10.6, 7.1, 6.89], "axis_of_b_in_HSE06": "0.91 -0.08 0.41"}, {"nucleus": "¹³⁹La", "count": 3, "place_Å": "-3.94 -2.28 -2.55", "from_the_nearest_atom_with_the_most_spin_Å": 5.22, "neighbours": "7 O at 2.38 to 2.76 Å", "spin_on_each_atom": {"HSE06": 0.0, "DD-PBE0": 0.001, "r²SCAN": 0.001, "PBEsol": 0.001}, "isotropic_a_MHz": {"HSE06": 8.26, "DD-PBE0": 8.61, "r²SCAN": 9.3, "PBEsol": 13.5}, "axial_b_MHz": {"HSE06": 0.17, "DD-PBE0": 0.17, "r²SCAN": 0.19, "PBEsol": 0.24}, "principal_values_in_HSE06_MHz": [8.61, 8.12, 8.06], "axis_of_b_in_HSE06": "0.74 0.43 0.52"}, {"nucleus": "¹³⁹La", "count": 3, "place_Å": "0.00 4.54 3.57", "from_the_nearest_atom_with_the_most_spin_Å": 5.78, "neighbours": "7 O at 2.39 to 2.74 Å", "spin_on_each_atom": {"HSE06": 0.001, "DD-PBE0": 0.001, "r²SCAN": 0.001, "PBEsol": 0.001}, "isotropic_a_MHz": {"HSE06": 7.02, "DD-PBE0": 7.2, "r²SCAN": 8.02, "PBEsol": 9.27}, "axial_b_MHz": {"HSE06": 0.44, "DD-PBE0": 0.45, "r²SCAN": 0.5, "PBEsol": 0.5}, "principal_values_in_HSE06_MHz": [7.9, 6.62, 6.55], "axis_of_b_in_HSE06": "0.00 0.68 0.73"}, {"nucleus": "¹⁷O", "count": 3, "place_Å": "0.00 2.64 2.13", "from_the_nearest_atom_with_the_most_spin_Å": 3.39, "neighbours": "5 La at 2.39 to 2.84 Å", "spin_on_each_atom": {"HSE06": 0.015, "DD-PBE0": 0.015, "r²SCAN": 0.015, "PBEsol": 0.015}, "spin_in_its_sphere_in_HSE06": {"s": 0.001, "p": 0.005}, "isotropic_a_MHz": {"HSE06": -4.88, "DD-PBE0": -4.85, "r²SCAN": -5.45, "PBEsol": -4.28}, "core's_part_of_a_in_HSE06_MHz": 0.72, "axial_b_MHz": {"HSE06": -1.13, "DD-PBE0": -1.15, "r²SCAN": -1.34, "PBEsol": -1.06}, "principal_values_in_HSE06_MHz": [-7.15, -3.79, -3.7], "axis_of_b_in_HSE06": "0.00 0.89 0.46", "quadrupole_coupling_eQVzz/h_MHz": {"HSE06": 1.51, "DD-PBE0": 1.49, "r²SCAN": 1.35, "PBEsol": 1.34}, "η_in_HSE06": 0.07}, {"nucleus": "¹³⁹La", "count": 1, "place_Å": "0.00 -0.01 6.65", "from_the_nearest_atom_with_the_most_spin_Å": 6.65, "neighbours": "7 O at 2.34 to 2.78 Å", "spin_on_each_atom": {"HSE06": 0.0, "DD-PBE0": 0.0, "r²SCAN": 0.001, "PBEsol": 0.001}, "isotropic_a_MHz": {"HSE06": 5.65, "DD-PBE0": 5.79, "r²SCAN": 6.37, "PBEsol": 7.54}, "axial_b_MHz": {"HSE06": 0.13, "DD-PBE0": 0.13, "r²SCAN": 0.17, "PBEsol": 0.12}, "principal_values_in_HSE06_MHz": [5.9, 5.52, 5.52], "axis_of_b_in_HSE06": "0.00 0.00 1.00"}], "agreement_between_methods": {"about": "Each is against HSE06. The overlap is 1 − Σ|s − s′|/Σ(|s| + |s′|) over all atoms, and is 1 where their spins are the same. The counts and the mean are over the shells above that have a principal value of 5 MHz or more in HSE06, and the mean is of the changes' sizes, in the principal value whose axis lies nearest to that of HSE06's largest. DD-PBE0 has nearly HSE06's share of exact exchange in this host, so their agreement is little test.", "DD-PBE0": {"overlap_of_the_atoms'_spins": 0.99, "shells_with_the_same_sign_of_a": "8 of 8", "same_strongest_shell": true, "mean_change_in_the_largest_principal_value_percent": 2}, "r²SCAN": {"overlap_of_the_atoms'_spins": 0.99, "shells_with_the_same_sign_of_a": "8 of 8", "same_strongest_shell": true, "mean_change_in_the_largest_principal_value_percent": 8}, "PBEsol": {"overlap_of_the_atoms'_spins": 0.94, "shells_with_the_same_sign_of_a": "8 of 8", "same_strongest_shell": true, "mean_change_in_the_largest_principal_value_percent": 26}}, "host_crystal": {"space_group": "P-3m1", "primitive_cell_Å": ["3.9352 0.0000 0.0000", "-1.9676 3.4080 0.0000", "0.0000 0.0000 6.1270"], "supercell_matrix": [[2, 4, 0], [2, -2, 0], [-1, -2, -2]], "nearest_image_Å": 13.6}, "run_times": ["a rough start in PBEsol or PBEsol+U, an HSE06 relaxation, and the couplings in HSE06 and then in the three other methods, in VASP (120 atoms): 16,181 s on 16 vCPUs (AMD EPYC)."]}